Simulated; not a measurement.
{"formula": "Ca4Sb2O", "space_group": "I4/mmm", "property": "large polarons", "method": {"name": "r²SCAN+rVV10, by Fröhlich's model and Feynman's solution of it, from the band masses, the Born charges and the vibrations at Γ, with the response to a field in r²SCAN", "program": "dft", "known_error": "In our tests on six simple semiconductors and halides, the electrons' coupling lay within 20% of the value that follows from measurements in five (listed by Devreese, arXiv:cond-mat/0004497) and was half of it in CuCl (whose measured phonon we took from memory), and holes, edges of d or f bands and compounds of Pb, Bi or Po weren't tested."}, "notes": ["Spin–orbit coupling is left out. Where the edge is made of the p, d or f levels of Sb, it can change a mass severalfold, and the other values change with the mass.", "Masses are in electron masses, at the polar phonons' energy from each band edge, and α is the Fröhlich coupling. The model leaves out short-range forces, which can trap a carrier whatever its α.", "Here k is in the reciprocal vectors of the cell that is given.", "The remaining notes are on the crystal's structure and ground state.", "The gap in r²SCAN+rVV10 is typically 20 to 30% too narrow, by our tests.", "With spin–orbit coupling a gap in r²SCAN+rVV10 is usually too narrow, so it needn't be nearer the real one than the gap without."], "caution": "Some of these results are doubtful; see the notes after them.", "values": {"electron_frohlich_coupling": 1.01, "electron_polaron_binding_meV": 29, "electron_polaron_mass_m_e": 0.3, "hole_frohlich_coupling": 1.16, "hole_polaron_binding_meV": 33, "hole_polaron_mass_m_e": 0.48, "mean_longitudinal_polar_phonon_meV": 28}, "structure": {"cell": {"a": 4.669, "c": 16.207}, "sites": [["Ca", "4c", 0, 0.5, 0], ["Ca", "4e", 0, 0, 0.1651], ["Sb", "4e", 0, 0, 0.3607], ["O", "2a", 0, 0, 0]], "relaxed_in": "r²SCAN+rVV10", "starting_structure": "a measured one from the Crystallography Open Database"}, "ground_state": {"method": "r²SCAN+rVV10", "program": "dft", "energy_above_hull_meV_per_atom": 0, "magnetic_order": "none"}, "notes_on_the_results": {"notes": ["ε∞ is 7.71 and ε₀ is 21.9, and 1/ε∞ − 1/ε₀, as a mean over directions, is 0.0826. The longitudinal polar modes that screen most lie between 16 and 49 meV. One mean stands for them only roughly.", "Electrons, at the zone-boundary point k = (0, 0, 1): the conductivity mass is 0.24, and α uses ⟨√m⟩² = 0.27. Summed over the polar modes, α is 1.01, and with a mean phonon of 28 meV the length √(ħ/2mω) is 22.3 Å. The polaron is bound by 28.6 meV, and its mass is 0.30. With the band's anisotropy, the coupling is taken to add to the polaron's mass as α = 1.13 would in a round band. By direction and band, the masses run from about 0.17 to 0.96 or more, so one mass stands for them only roughly.", "Holes, at Γ: the conductivity mass is 0.39, and α uses ⟨√m⟩² = 0.38, over 3 bands. Summed over the polar modes, α is 1.16, and with a mean phonon of 28 meV the length √(ħ/2mω) is 18.7 Å. The polaron is bound by 33.4 meV, and its mass is 0.48. By direction and band, the masses run from about 0.16 to 0.86 or more, so one mass stands for them only roughly.", "With so narrow a calculated gap, ε∞ and a light band's mass can be far off, and the polarons' values with them."]}, "run_times": {"this_property": ["r²SCAN+rVV10 finite-difference Γ-point phonons with their ground state (7 atoms, 100 k-points): 6.3 min on 16 vCPUs (AMD EPYC).", "r²SCAN DFPT permittivity and Born charges with their ground state (7 atoms, 100 k-points, 240-point k-mesh for the field's response in a reduced basis): 3.4 min on 4 vCPUs (AMD EPYC).", "r²SCAN+rVV10 single point with band energies, 2 runs (7 atoms, 75 k-points, bands at 49 k-points): 13 to 14 s each on 4 vCPUs (Intel Xeon).", "Together these used 1.9 vCPU-hours."]}}